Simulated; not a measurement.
{"material": "amorphous Ge₂₂S₇₈", "family": "chalcogenide glasses", "design": {"Ge": 22, "As": 0, "Sb": 0, "Si": 0, "Ga": 0, "chalcogens": {"S": 100}}, "nominal_atomic_percent": {"Ge": 22, "S": 78.0}, "method": "A learned potential (a NEP fitted to r²SCAN-D3) cooled 16 melts of about 400 atoms from 1400 K at 0.5 K/ps in LAMMPS. The melts were cooled under 0.1 GPa, which was then released. The densities and neighbours are the potential's, at 300 K, over the 16 that stayed amorphous. The mean coordination counts an atom's neighbours, which lie within 1.18 times the sum of the covalent radii. The neighbours are counted in the same way. The rest are means over small cells, which the potential quenched faster. r²SCAN-D3 in the DFT code relaxed the atoms without spin, in a cell whose volume the potential had set, and HSE06 was run on the result. A gap lies between a cell's highest filled and lowest empty levels at Γ. The gap without tail states leaves about four orbitals per hundred atoms out of each band. The formation energy is from the elements' crystals, with no correction. The quench is many orders of magnitude faster than any real melt's, and the glass has no hydrogen or pores, so a deposited film may be denser or lighter. This composition may crystallise or unmix when it is really melted. In tests r²SCAN-D3 lowered the potential's resting cells by 20 to 75 meV/atom, so the potential's structures are approximate.", "check_against_measurements": {"summary": "This method's density was compared with 44 bulk chalcogenide glasses. It was 5% low on average and 12% low at worst, and a change between any two was off by 4.4% (root mean square). Between like glasses of one series it did no better than keeping the volume of an atom constant. The error follows the composition, for a reason that is unchecked. Ge–As–Se glasses with at most 25% Ge and at least 60% Se were 6 to 10% too light and GeS₂ 12%, while selenides with 33 to 40% Ge were within 2%, glasses with Ga within about 3%, and tellurides 0 to 5% too light. The number density is the same quantity over the known mean mass, so it has the same errors. No deposited film was compared, and nor was any gap, formation energy or coordination number.", "properties": {"density": {"bar": "met", "least_change_taken_as_resolved": "13%"}, "number density": {"bar": "met", "least_change_taken_as_resolved": "13%"}}}, "density_g_per_cm3": {"mean": 2.265, "standard_error": 0.008}, "atoms_per_nm3": {"mean": 33.281, "standard_error": 0.123}, "mean_coordination": {"mean": 2.445, "standard_error": 0.002}, "formation_energy_ev_per_atom": {"mean": -0.171, "standard_error": 0.002}, "r2scan_gap_ev": {"mean": 2.097, "standard_error": 0.063}, "r2scan_gap_without_tail_states_ev": {"mean": 2.568, "standard_error": 0.029}, "hse06_gap_ev": {"mean": 2.851, "standard_error": 0.053}, "hse06_gap_without_tail_states_ev": {"mean": 3.341, "standard_error": 0.027}, "each_glass_density_g_per_cm3": [2.251, 2.269, 2.311, 2.207, 2.203, 2.327, 2.275, 2.244, 2.248, 2.291, 2.251, 2.305, 2.255, 2.279, 2.261, 2.264], "neighbours": {"Ge": {"Ge": {"number": 0.033, "distance_angstrom": 2.8}, "S": {"number": 4.0, "distance_angstrom": 2.245}}, "S": {"Ge": {"number": 1.128, "distance_angstrom": 2.245}, "S": {"number": 0.869, "distance_angstrom": 2.059}}}, "small_cells": {"asked": 6, "relaxed": 6, "with_hse06": 6, "whose_relaxation_ended_early": 0, "with_crystalline_order": 0}, "run_times": ["a learned potential's quench at 0.5 K/ps in LAMMPS, 4 melts to a run, 4 runs (400 atoms): 5,302 to 5,501 s each on 4 vCPUs (AMD EPYC).", "a learned potential's quench of 6 small cells in LAMMPS (81 atoms): 240 s on 4 vCPUs (AMD EPYC).", "r²SCAN-D3 relaxation, 6 runs (79 to 81 atoms): 55 to 340 s each on 16 vCPUs (AMD EPYC, Intel Xeon).", "r²SCAN-D3 single point, 6 runs (79 to 81 atoms): 6 to 8 s each on 16 vCPUs (AMD EPYC).", "HSE06 single point, 6 runs (79 to 81 atoms): 17 to 58 s each on 16 vCPUs (AMD EPYC, Intel Xeon)."]}